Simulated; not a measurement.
{"step": "SiCl3* → SiCl2* + Cl*", "face": "tetragonal WSi₂(112)", "about": "Part of a network of reactions for the thermal atomic layer deposition of WSi2 on itself. The slab was cut from the crystal at rev-vdW-DF2's lattice (a = 3.226, c = 7.858 Å), and is 8.4 Å thick, with its lowest 57% of atoms held and Si outermost. In rev-vdW-DF2 it had the lowest surface energy of 19 endings of 9 low-index faces that aren't polar, each in its smallest cell, at chemical potentials midway between those of the film's equilibria with its two neighbouring solids. In rev-vdW-DF2's tests of this slab with Cl, CO and an adatom, a finer k-mesh than the energies' moved an energy of adsorption by up to 0.005 eV (0.3%), a wider cell (where the site was the same) by 0.04 eV (2.4%), and more held layers by 0.09 eV (5.5%), where the percentages are of those energies' mean size. Its outer atoms shift off their symmetric places, in patterns that lie within 0.02 eV a cell of one another. The film is taken to be this form of the crystal, though it may grow in another, or be amorphous.", "method": "Plane-wave PAW DFT in our DFT code. rev-vdW-DF2 made the structures and vibrations, from starts that learned potentials proposed, and r²SCAN+rVV10, optB88-vdW and RPBE are single points on those structures. optB88-vdW is close kin to rev-vdW-DF2, so their agreement shows little, and RPBE has no dispersion, so it binds large fragments too weakly. A star marks what is adsorbed. Each fragment is alone in its cell on a clean face, where a film that grows is crowded and rough. Energies are electronic, with no zero-point energy unless they say so. The slab is W24Si60, with its lowest 48 atoms held, in a cell of 1.24 nm² by 25 Å, with a dipole correction. Its k-mesh is 2×2 shifted for structures and 3×3 for energies, which are extrapolated from a Gaussian smearing of 0.2 eV. Each energy had a search for lower electronic states. rev-vdW-DF2's also tested for a magnet, and the other methods have spin only where it found one. Wavenumbers are with the slab held still, so by the reduced mass the stretch of a bond to one of its atoms is too low, by up to about half where that atom is much the lighter. Reactants and products are each at their lowest found, and apart, from runs that aren't among those timed here. Atoms count as bonded within 1.22 times the sum of their covalent radii plus 0.1 Å, and hollows of different stacking aren't told apart.", "search": "The learned potential PET-MAD began 18 scans and 40 guesses with the bonds half made, and refined the lowest, which it also tried at 24 other places. Another learned potential climbed from 32 copies of the lowest tops. DFT tried 3 of the lowest paths, and a lower one may exist. Moves between sites and conformers are taken to be faster than the step. One calculator jumped between all these structures, which is the likely cause of any warning on its trajectory's energy.", "known_errors": ["Against 15 barriers of small molecules on Ru, Rh, Ir and NiAl, derived from measurements (three are those of functionals that match molecular beams, one of them RPBE), the mean absolute error was 0.41 eV (46% of the mean size) in rev-vdW-DF2, 0.50 (55%) in r²SCAN+rVV10, 0.35 (39%) in optB88-vdW and 0.16 (18%) in RPBE. On average rev-vdW-DF2 put the 7 from the gas 0.56 eV (77%) too low, the 5 splittings on the surface 0.29 eV (31%) too low and the 3 recombinations 0.28 eV (22%) too high. In rev-vdW-DF2, 29 differences between them of over 0.2 eV (0.87 on average) were 58% off, and 86% had the right sign. So rev-vdW-DF2 missed our pass mark (0.2 eV and 25%, with differences under 50% off and 85% right in sign). RPBE met it. Trends between faces are barely tested. No measured case had a halogen, a precursor or a large ligand, or was on Mo or a silicide.", "A random 162 steps were searched again on PET-MAD alone, about three times as hard and from another seed. In rev-vdW-DF2 its top was over 0.1 eV lower (about 14% of a typical barrier) in 24, and that much higher in 11. Only 10 of the lower ones were converged saddles that lead to the products, and those were at most 0.5 eV lower.", "As a test of the program alone, VASP made r²SCAN+rVV10 single points on the same structures for 1099 steps of smaller fragments without spin. Its barriers differed from our DFT code's by a mean 0.004 eV (0.6% of their mean size), and by at most 0.03."], "outcome": "The top is a saddle that was converged on DFT's forces, with a negative curvature along its mode. DFT relaxations from its two sides gave the structures before and after it. Those could stop at 0.05 eV/Å, so either may be a shelf and no true minimum.", "top_above_the_reactants_eV": {"rev-vdW-DF2": 0.23, "r²SCAN+rVV10": 0.26, "optB88-vdW": 0.35, "RPBE": 0.62, "range": "0.39 eV, 107% of their mean size (0.12 eV without RPBE)"}, "reaction_energy_eV": {"rev-vdW-DF2": -0.4, "r²SCAN+rVV10": -0.46, "optB88-vdW": -0.33, "RPBE": -0.19, "range": "0.27 eV, 78% of their mean size (0.13 eV without RPBE)", "signs": "agree"}, "rates": {"about": "By transition-state theory, at kT/h over the highest in free energy of the top and the two sides, with no tunnelling, diffusion or count of equivalent paths. Where two fragments meet, a constant is per site, and is to be multiplied by both coverages. The adsorbate's atoms vibrate harmonically on a rigid slab, with imaginary modes and those under 50 cm⁻¹ raised to that, which understates the entropy of what is loosely bound.", "°C": [200, 300, 400], "forward": {"rev-vdW-DF2_zero_point_change_to_the_top_eV": -0.02, "rev-vdW-DF2_prefactor_over_the_top_at_300_°C_per_s": "1.8e+12", "log10_rate_constant_per_s": {"rev-vdW-DF2": [10.0, 10.5, 10.7], "r²SCAN+rVV10": [9.7, 10.2, 10.5], "optB88-vdW": [8.8, 9.4, 9.8], "RPBE": [5.8, 7.0, 7.8], "range": [4.2, 3.5, 2.9], "range_without_RPBE": [1.2, 1.1, 0.9]}}, "backward": {"rev-vdW-DF2_zero_point_change_to_the_top_eV": -0.01, "rev-vdW-DF2_prefactor_over_the_top_at_300_°C_per_s": "2.0e+12", "log10_rate_constant_per_s": {"rev-vdW-DF2": [5.8, 6.9, 7.7], "r²SCAN+rVV10": [4.8, 6.1, 7.0], "optB88-vdW": [5.2, 6.5, 7.4], "RPBE": [3.8, 5.3, 6.3], "range": [2.0, 1.6, 1.4], "range_without_RPBE": [1.0, 0.8, 0.7]}}}, "in_rev-vdW-DF2": {"apart": {"SiCl3*": "Si to 1 Si", "Cl*": "Cl to 1 Si", "SiCl2*": "Si to 1 Si and 1 W"}, "along_the_path": {"before": {"eV_against_the_top_on_the_structures_mesh": -0.02, "parting_Si2–Cl3_Å": 2.33, "bonded": "Si to 1 Si and 1 W; Cl to 1 Si"}, "top": {"eV_against_the_top_on_the_structures_mesh": 0.0, "parting_Si2–Cl3_Å": 2.6, "bonded": "Si to 2 Si and 1 W; Cl to 1 Si"}, "after": {"eV_against_the_top_on_the_structures_mesh": -0.16, "parting_Si2–Cl3_Å": 3.42, "bonded": "Cl to 1 Si (×2); Si to 2 Si and 1 W"}}, "at_the_top": {"bonds_to_the_slab_Å": {"Si2–W(s)": [2.44], "Si2–Si(s)": [2.74, 2.83], "Cl3–Si(s)": [2.21]}, "own_bonds_Å": {"Cl1–Si2": 2.12, "Si2–Cl3": 2.6, "Si2–Cl4": 2.08}, "bader_charge_e": -0.67, "bader_charges_e": {"Cl1": -0.7, "Si2": 1.44, "Cl3": -0.69, "Cl4": -0.73}, "work_function_eV": {"clean": 4.63, "with_it": 4.71}, "d_band_centre_of_the_bonded_atoms_when_clean_eV": -0.31, "largest_move_of_a_slab_atom_Å": 0.41, "wavenumbers_cm-1": "24i 50 60 70 126 140 144 183 239 280 462 507", "structure_Å": "Cl1 0.00 0.00 2.64; Si2 -1.57 -0.44 1.29; Cl3 -2.21 -2.79 2.20; Cl4 -3.18 0.33 2.35; W(s) -1.19 -0.88 -1.09; Si(s) -2.01 1.57 -0.52; Si(s) -2.47 -2.79 0.00"}}, "run_times": ["a search for a fragment's poses with the learned potential PET-MAD (88 atoms): 589 s on 16 vCPUs (AMD EPYC).", "a search for a step's saddles with the learned potential PET-MAD (88 atoms): 1,095 s on 16 vCPUs (AMD EPYC).", "rev-vdW-DF2 search for a saddle and its ends in our DFT code, with the learned potential PET-MAD choosing the steps, 2 runs (88 atoms): 367 to 384 s each on 16 vCPUs (AMD EPYC).", "rev-vdW-DF2 relaxation of a slab in our DFT code (84 atoms): 26 s on 16 vCPUs (AMD EPYC).", "rev-vdW-DF2 single point on a slab in our DFT code, with a search for lower electronic states, 3 runs (84 to 88 atoms): 16 to 280 s each on 16 vCPUs (AMD EPYC).", "r²SCAN+rVV10 single point on a slab in our DFT code, with a search for lower electronic states, 2 runs (84 to 88 atoms): 82 to 103 s each on 16 vCPUs (AMD EPYC).", "optB88-vdW single point on a slab in our DFT code, with a search for lower electronic states, 2 runs (84 to 88 atoms): 29 to 31 s each on 16 vCPUs (AMD EPYC).", "RPBE single point on a slab in our DFT code, with a search for lower electronic states, 2 runs (84 to 88 atoms): 19 to 26 s each on 16 vCPUs (AMD EPYC).", "searches for saddles and their ends with a learned potential, and not DFT (88 atoms): 16 s on one shared H100.", "rev-vdW-DF2 force constants of an adsorbate by finite differences in our DFT code (88 atoms): 377 s on 16 vCPUs (AMD EPYC)."]}